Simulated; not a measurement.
{"formula": "SrPdPt2Si2", "space_group": "P-3m1", "property": "optical response and colour of a metal", "method": {"name": "r²SCAN", "program": "dft", "known_error": "In our tests on 21 metals, its reflectance near 633 nm missed the measured one by 4 percentage points in the median, but by 19 to 28 in copper, TiN and AuAl₂, and in an earlier test by 38 in VN."}, "notes": ["The spectrum is that of independent particles, without local fields or spin–orbit coupling. The free electrons' damping isn't calculated, but taken as 0.1 eV. The transitions between bands are smeared by 0.1 eV, and their lifetimes, which would smooth peaks and dips, are left out.", "The lowest plasmon is taken as the first energy at which ε₁ rises through zero with an ε₂ under 2, or under 5 if that zero is sharp. The strongest peak of energy loss can lie far higher. Over 8 eV ε₁ often grazes zero, so the plasmon can be many eV wide, and another zero could have counted. Its energy hasn't been tested against measurement."], "structure": {"cell": {"a": 4.184, "c": 7.332}, "sites": [["Sr", "1a", 0, 0, 0], ["Pd", "1b", 0, 0, 0.5], ["Pt", "2d", "1/3", "2/3", 0.3157], ["Si", "2d", "1/3", "2/3", 0.6727]], "relaxed_in": "r²SCAN", "starting_structure": "a calculated one from the Alexandria database"}, "values": {"unscreened_plasma_energy_of_free_electrons_eV": 5.76, "least_unscreened_plasma_energy_over_polarisations_eV": 1.35, "polarisation_of_plasmon_and_onset": "across c", "lowest_plasmon_eV": 14.79, "interband_onset_eV": null, "reflectance_percent": {"450 nm": 47, "550 nm": 64, "633 nm": 64, "650 nm": 65}, "permittivity_at_633_nm": {"ε1": -2.8, "ε2": 9.5}, "interband_ε2": {"0.5 eV": 35, "0.75 eV": 43, "1 eV": 18, "1.25 eV": 14, "1.5 eV": 11, "2 eV": 9.3, "3 eV": 8.9, "5 eV": 6.4}, "plasmonic_quality_−ε1/ε2_at_633_nm": 0.29, "colour_CIELAB": {"L*": 83, "a*": -5, "b*": 14, "C*": 15}, "sunlight_absorbed_by_an_opaque_piece_percent": 37, "daylight_through_a_10_nm_film_percent": 34, "width_of_hyperbolic_range_eV": 1.89, "absorption_of_a_small_sphere_in_water_um2_per_um3": {"400 to 700 nm": 27, "700 to 1350 nm": 2.6}, "mean_interband_ε2_from_800_to_2500_nm": 24}, "ground_state": {"method": "r²SCAN", "program": "dft", "energy_above_hull_meV_per_atom": 33, "magnetic_order": "none"}, "notes_on_the_results": {"notes": ["A reflectance is a flat surface's at normal incidence, and the colour is that of its mirror reflection in daylight. They and ε are means over polarisations. The film is free-standing, and the sunlight is AM1.5G. The sphere is far smaller than the wavelength, and a value for a range is a mean over photon energy.", "The crystal is so anisotropic that the film is calculated from the whole tensor of ε, and not from its mean. The film's value is the daylight that passes through flat grains which are much wider than the wavelength, averaged over all their orientations, for unpolarised light that falls face on. A single crystal 10 nm thick would pass 31 to 44%, depending on its orientation. A film whose grains are far smaller than its thickness would pass 34%, by Bruggeman's effective medium. We haven't tested either model of the grains against a measured film, and grains of a size between them can give a value outside both.", "The free electrons' plasma energy is 5.76 eV (7.0 across c and 1.3 along c). The plasmon is given for light polarised across c, where the crystal conducts best. That polarisation's ε₁ first rises through zero at 3.29 eV, but with an ε₂ of 4.6 that is too damped to count as a plasmon. With such a loss a zero counts only if its width is under a fifth of its energy, and this one's width is 1.10 eV. The lowest zero that is sharp, or has little loss, is the plasmon at 14.79 eV.", "Up to 8 eV, the mean ε₂ of the transitions between bands has a local peak of 44 at 0.7 eV. For light polarised across c, the ε₂ of the transitions between bands is already over 1 at 0.3 eV, the lowest energy that is looked at, so no onset is given. A clear window, in which it stays under 1 just above the plasmon, is looked for only where the plasmon lies under 5 eV.", "At 633 nm, by axis, ε is −12 + 8.7i across c and 16 + 11i along c. Depending on the polarisation, it reflects 74% across c and 42% along c, a contrast of 33 points by the unrounded values.", "Between 0.5 and 5 eV, a small sphere of it in water absorbs with its most prominent peak at 2.73 eV, where its cross-section for each volume is 50 μm² per μm³ and ε is −3.3 + 4.2i for the polarisation that absorbs most. By 5 eV that cross-section has risen further, to 65. The sphere's plasmon needs ε₁ near −3.5 and a small ε₂.", "From 0.35 eV to 2.24 eV the crystal is hyperbolic: ε₁ is negative for one polarisation and positive for another, and in both larger in size than ε₂. The loss matters least at 1.00 eV, where ε is −55 + 30i across c and 15 + 4.4i along c. Its lower end is set by the positive ε₁, and just beyond it ε is 5.7 + 6.4i along c. Its upper end is set by the positive ε₁, and just beyond it ε is 15 + 15i along c."]}, "run_times": {"this_property": ["r²SCAN single point with independent-particle optics (6 atoms, 648 k-points, 90 bands, k·p interpolation between the k-points): 65 s on 4 vCPUs (AMD EPYC)."]}}